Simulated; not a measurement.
{"formula": "Cs4PoS", "space_group": "P4/mmm", "property": "refractive index and optical absorption", "method": {"name": "r²SCAN+rVV10 by independent particles, moved to HSE06's gap, without excitons, local fields, phonons or spin–orbit coupling", "program": "dft", "known_error": "In our tests on 54 crystals with direct gaps over 1.2 eV, it missed the refractive index measured below the gap by 3% on average, while Abbe numbers were about a quarter too high, and absorption near the edge was often only half the measured."}, "notes": ["If p, d or f levels of Po form a band edge, spin–orbit coupling mixes them, which can brighten a weak or forbidden transition, though not one that parity forbids.", "The onsets share the error of HSE06's gap. We have no test against measurement on compounds of Po or At, and in our tests on 56 of Tl, Pb or Bi, HSE06 without spin–orbit coupling missed the measured gap by 0.5 eV on average, and was usually too wide.", "The remaining notes are on the crystal's structure and ground state.", "Nearly all the compounds of Po from which the hull is built are copies of like elements' compounds, so a missing competing phase is likelier than usual.", "Without spin–orbit coupling, the gap in r²SCAN+rVV10 of a compound of Pb, Bi or Po can be far wider than the real one, as it is in PbTe and Bi₂Te₃.", "With spin–orbit coupling a gap in r²SCAN+rVV10 is usually too narrow, so it needn't be nearer the real one than the gap without."], "caution": "Some of these results are doubtful; see the notes after them.", "structure": {"cell": {"a": 5.968, "c": 8.748}, "sites": [["Cs", "4i", 0, 0.5, 0.2747], ["Po", "1a", 0, 0, 0], ["S", "1d", 0.5, 0.5, 0.5]], "relaxed_in": "r²SCAN+rVV10", "starting_structure": "a guess, made by putting other elements into another crystal's structure, with its cell estimated from like compounds, by learned potentials and a fit to DFT's volumes"}, "values": {"refractive_index_at_long_wavelengths": 1.94, "electronic_permittivity": 3.77, "refractive_index_at_589_nm": 2.08, "refractive_index_at_589_nm_by_polarisation": {"across c": 2.07, "along c": 2.1}, "birefringence_at_long_wavelengths": 0.021, "birefringence_at_589_nm": 0.029, "abbe_number": null, "onset_of_direct_absorption_at_1_per_μm_eV": 2.9, "onset_above_band_gap_eV": 0.57, "onset_of_direct_absorption_at_10_per_μm_eV": 3.22, "direct_absorption_at_589_nm_per_μm": 0, "efficiency_of_an_ideal_solar_cell_0.5_μm_thick_by_direct_absorption_percent": 7.9}, "ground_state": {"method": "r²SCAN+rVV10", "program": "dft", "energy_above_hull_meV_per_atom": 43, "magnetic_order": "none"}, "notes_on_the_results": {"notes": ["Every transition is moved up by 0.55 eV, which makes the least direct gap 2.32 eV, as in HSE06. That is also its band gap.", "The transition across r²SCAN+rVV10's least direct gap, at Γ, is weak: its Kane energy 2|p|²/m is 0.27 eV, as a mean over polarisations (0.40 across c and 0.00 along c). That is summed over the 2 transitions within about 0.03 eV of the lowest. The first transition at that point whose mean Kane energy is 1 eV or more lies 0.59 eV higher.", "Direct absorption that is under 1 per μm, but can still matter in a thick piece, begins at the least direct gap of 2.32 eV.", "The polarisations' onsets lie close together: their spread, from where one reaches 1 per μm to where all do, is 0.04 eV.", "Up to 9 eV, the mean ε₂, smoothed by 0.1 eV, has peaks of 3.6 at 3.6 eV, 5.6 at 5.0 eV and 3.5 at 6.9 eV.", "The mean index rises by 0.1433 from 656 to 486 nm, for an Abbe number of 7.6, which doesn't count, since the crystal absorbs at or near those wavelengths.", "Sunlight (AM1.5G) offers 8.6 mA/cm² above the band gap of 2.32 eV, of which a film 500 nm thick on a mirror, with no reflection at its front, absorbs 4.3. With only the radiative loss of a perfect absorber with that gap, a film's efficiency would be 7.9%.", "Spin–orbit coupling, which is left out, narrows the least direct gap by 0.49 eV, and may move the onsets by as much. The absorption at 589 nm could then be much stronger. A solar cell's efficiency could be far from this one."]}, "run_times": {"this_property": ["HSE06 single point with band energies (6 atoms, 32 k-points, bands at 1 k-point): 13 s on 16 vCPUs (Intel Xeon).", "r²SCAN+rVV10 single point with independent-particle optics, 2 runs (6 atoms, 64 k-points): 31 s (1 k-point for the optics, 16 empty bands) and 2.2 min (51 empty bands, k·p interpolation between the k-points) on 4 vCPUs (Intel Xeon).", "Together these used 14 vCPU-minutes."]}}